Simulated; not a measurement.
{"formula": "Na2BaTiSe4", "space_group": "I-42m", "property": "relaxed structure and formation energy", "method": {"name": "r²SCAN+rVV10", "program": "dft"}, "notes": ["A learned potential took the relaxation's first steps, and DFT finished it. No distortion of lower symmetry was looked for, except any that an order of spins or orbitals brings, so the crystal may be unstable against one.", "The hull is built from a list of measured and predicted phases of these elements, in the same method. Most of those were relaxed by a learned potential and then loosely by DFT, which in a few left the potential's cell as it was.", "In our tests the cohesive energies of 22 transition metals missed by 0.4 eV per atom on average, and a compound carries its elements' errors in proportion.", "The formation energy is relative to bcc Na, bcc Ba, ω-Ti (lower in r²SCAN+rVV10 than its usual form) and trigonal Se.", "Our list of phases has no other structure of this formula, so none was compared.", "The gap in r²SCAN+rVV10 is typically 20 to 30% too narrow, by our tests."], "values": {"formation_energy_eV_per_atom": -1.572, "energy_above_hull_meV_per_atom": 40, "cohesive_energy_eV_per_atom": 4.1, "band_gap_eV": 1.87, "gap_is_direct": true, "least_direct_gap_eV": 1.87, "density_g_per_cm3": 3.98, "volume_Å3_per_atom": 28.52, "magnetic_order": "none", "dimensions_of_bonding": 3, "is_polar": false, "nearest_neighbours_Å": {"Ti–Se": 2.39, "Na–Se": 2.81, "Ba–Se": 3.42}, "neighbours": {"Na": "4 Se at 2.81 Å [NaSe₄, with angles of 94 and 150°]", "Ba": "8 Se (4 at 3.42 and 4 at 3.53 Å) [BaSe₈ triangular dodecahedron]", "Ti": "4 Se at 2.39 Å [TiSe₄ tetrahedron]", "Se": "1 Ti at 2.39 Å, 2 Na at 2.81 Å and 2 Ba at 3.42 and 3.53 Å"}, "lowest_mixture_of_other_formulas": [{"formula": "Ba3TiSe5", "space_group": "I4/mcm", "share_of_atoms": 0.375, "formation_energy_eV_per_atom": -2.067, "structure_is_by_analogy": true}, {"formula": "Na4TiSe4", "space_group": "C2/c", "share_of_atoms": 0.375, "formation_energy_eV_per_atom": -1.332, "structure_is_from": "the Materials Project"}, {"formula": "Na2TiSe3", "space_group": "C2/m", "share_of_atoms": 0.25, "formation_energy_eV_per_atom": -1.348, "structure_is_by_analogy": true}], "energy_above_that_mixture_meV_per_atom": 40}, "structure": {"cell": {"a": 7.452, "c": 8.216}, "sites": [["Na", "4d", 0, 0.5, 0.25], ["Ba", "2a", 0, 0, 0], ["Ti", "2b", 0, 0, 0.5], ["Se", "8i", 0.189, 0.189, 0.339]], "relaxed_in": "r²SCAN+rVV10", "before_relaxation": {"source": "a calculated one from the Alexandria database", "space_group": "I-42m", "cell": {"a": 7.573, "c": 8.328}, "sites": [["Na", "4d", 0, 0.5, 0.25], ["Ba", "2a", 0, 0, 0], ["Ti", "2b", 0, 0, 0.5], ["Se", "8i", 0.1864, 0.1864, 0.3379]]}}, "notes_on_the_results": {"notes": ["Through its 4 Se, Na shares edges with 4 Ba, and corners with 4 Na (Na–Se–Na 139°) and 4 Ti. Through its 8 Se, Ba shares edges with 8 Na and 2 Ti, and corners with 8 Ba and 4 Ti. Through its 4 Se, Ti shares edges with 2 Ba, and corners with 8 Na and 4 Ba.", "No moments survive from a start with parallel spins.", "The band gap is direct, at the zone-boundary point k = (0, 0, 1). Here k is in the reciprocal axes of the conventional cell."], "on_the_method": {"known_error": "On compounds with a large volume per atom in our tests, it missed measured formation enthalpies by 0.06 eV per atom and volumes by 1.7% on average. Its competing phases and elements may have used any of our builds. Put on one zero, their energies agreed within 0.13 meV per atom in nine of ten, but about one magnetic run in fifty ended in another state."}}, "run_times": {"relaxation_and_ground_state": ["The learned potential PET-MAD, first guess at the structure, which DFT may not use (8 atoms): 12 s on 4 vCPUs (Intel Xeon).", "r²SCAN+rVV10 single point, 2 runs (8 atoms): 6 s (192 k-points) and 9 s (45 k-points, spin-polarised) on 4 vCPUs (AMD EPYC).", "r²SCAN+rVV10 relaxation (8 atoms, 45 k-points, 5 steps): 8 s on 4 vCPUs (AMD EPYC).", "r²SCAN+rVV10 single point with band energies, 2 runs (8 atoms, 45 k-points): 3 s (bands at 3 k-points) and 7 s (bands at 34 k-points) on 4 vCPUs (AMD EPYC).", "Together these used 3.0 vCPU-minutes."]}}